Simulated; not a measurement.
{"formula": "Ca3Ag2Zn9", "space_group": "Immm", "property": "optical response and colour of a metal", "method": {"name": "r²SCAN", "program": "dft", "known_error": "In our tests on 21 metals, its reflectance near 633 nm missed the measured one by 4 percentage points in the median, but by 19 to 28 in copper, TiN and AuAl₂, and in an earlier test by 38 in VN."}, "notes": ["The spectrum is that of independent particles, without local fields or spin–orbit coupling. The free electrons' damping isn't calculated, but taken as 0.1 eV. The transitions between bands are smeared by 0.1 eV, and their lifetimes, which would smooth peaks and dips, are left out.", "A reflectance is a flat surface's at normal incidence, and the colour is that of its mirror reflection in daylight. They and ε are means over polarisations. The film is free-standing and has that mean ε, and the sunlight is AM1.5G. The sphere is far smaller than the wavelength, and a value for a range is a mean over photon energy.", "The lowest plasmon is taken as the first energy at which ε₁ rises through zero with an ε₂ under 2, or under 5 if that zero is sharp. The strongest peak of energy loss can lie far higher. Over 8 eV ε₁ often grazes zero, so the plasmon can be many eV wide, and another zero could have counted. Its energy hasn't been tested against measurement."], "structure": {"cell": {"a": 4.415, "b": 8.825, "c": 13.317}, "sites": [["Ca", "2a", 0, 0, 0], ["Ca", "4i", 0, 0, 0.2969], ["Ag", "4h", 0, 0.1937, 0.5], ["Zn", "2d", 0.5, 0, 0.5], ["Zn", "8l", 0, 0.2855, 0.1321], ["Zn", "8l", 0, 0.3544, 0.3305]], "relaxed_in": "r²SCAN", "starting_structure": "a calculated one from the Alexandria database"}, "values": {"unscreened_plasma_energy_of_free_electrons_eV": 4.76, "least_unscreened_plasma_energy_over_polarisations_eV": 4.35, "polarisation_of_plasmon_and_onset": "along a", "lowest_plasmon_eV": 10.78, "interband_onset_eV": null, "reflectance_percent": {"450 nm": 65, "550 nm": 71, "633 nm": 76, "650 nm": 76}, "permittivity_at_633_nm": {"ε1": -17, "ε2": 15}, "interband_ε2": {"0.5 eV": 96, "0.75 eV": 58, "1 eV": 44, "1.25 eV": 39, "1.5 eV": 29, "2 eV": 14, "3 eV": 7.7, "5 eV": 4.3}, "plasmonic_quality_−ε1/ε2_at_633_nm": 1.1, "colour_CIELAB": {"L*": 88, "a*": 1, "b*": 5, "C*": 5}, "sunlight_absorbed_by_an_opaque_piece_percent": 27, "daylight_through_a_10_nm_film_percent": 28, "width_of_hyperbolic_range_eV": 0.0, "absorption_of_a_small_sphere_in_water_um2_per_um3": {"400 to 700 nm": 19, "700 to 1350 nm": 3.3}, "mean_interband_ε2_from_800_to_2500_nm": 48}, "ground_state": {"method": "r²SCAN", "program": "dft", "energy_above_hull_meV_per_atom": 9, "magnetic_order": "none"}, "notes_on_the_results": {"notes": ["The free electrons' plasma energy is 4.76 eV (5.4 along a, 4.4 along b and 4.4 along c). The plasmon is given for light polarised along a, where the crystal conducts best. With the transitions between bands, the lowest plasmon lies at 10.78 eV, where that polarisation's ε₁ rises through zero and ε₂, with the free electrons' part, is 0.80.", "For light polarised along a, the ε₂ of the transitions between bands is already over 1 at 0.3 eV, the lowest energy that is looked at, so no onset is given. A clear window, in which it stays under 1 just above the plasmon, is looked for only where the plasmon lies under 5 eV.", "At 633 nm, depending on the polarisation, it reflects 78% along a, 78% along b and 71% along c, a contrast of 7 points.", "The absorption of a small sphere of it in water has no strong, clear peak between 0.5 and 5 eV, but rises to 111 μm² per μm³ by 5 eV. The sphere's plasmon needs ε₁ near −3.5 and a small ε₂."]}, "run_times": {"this_property": ["r²SCAN single point with independent-particle optics (14 atoms, 288 k-points, 144-point k-mesh for the optics, 181 bands, k·p interpolation between the k-points): 59 s on 16 vCPUs (AMD EPYC)."]}}